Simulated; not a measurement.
{"formula": "MnPt2Au6", "space_group": "C2/m", "property": "Bader charges", "method": {"name": "r²SCAN, with Bader's analysis of the density", "program": "our DFT code", "known_error": "In our tests on over 100 crystals, our DFT code's and VASP's mean charges of an element differed by 0.01 e in the median, and by about 0.3 e at most, in perchlorates, where our DFT code's match a calculation with all the electrons."}, "notes": ["Sites are numbered by element in the order of the structure's list, and are given only where an element's atoms differ by 0.05 e or more.", "A Bader charge is not an oxidation state: in a salt it's usually smaller, and in an alloy it also counts how the atoms share the space.", "Our own script averages the atoms' charges, and gives any maximum of the density on a bond between two like atoms of a non-metal or metalloid to those atoms.", "Electrons between the atoms, as in an electride, count as an atom's unless the density has a maximum there.", "The values leave out spin–orbit coupling.", "The remaining notes are on the crystal's structure and ground state.", "r²SCAN can give a metal moments that are too large, or that the real one lacks, and can choose the wrong order."], "values": {"mean_charges_e": {"Mn": 1.13, "Pt": -0.28, "Au": -0.09}, "charges_of_unlike_sites_e": {"Au1": -0.06, "Au2": -0.07, "Au3": -0.15}, "mean_basin_volumes_Å3": {"Mn": 10.4, "Pt": 17.8, "Au": 17.4}}, "structure": {"cell": {"a": 12.281, "b": 3.991, "c": 6.427, "beta": 107.44}, "sites": [["Mn", "2a", 0, 0, 0], ["Pt", "4i", 0.4485, 0, 0.6732], ["Au", "4i", 0.1096, 0, 0.6689], ["Au", "4i", 0.2203, 0, 0.3327], ["Au", "4i", 0.3386, 0, 0.9972]], "relaxed_in": "r²SCAN", "starting_structure": "a calculated one from the Alexandria database"}, "ground_state": {"method": "r²SCAN", "program": "our DFT code", "energy_above_hull_meV_per_atom": 61, "magnetic_order": "antiferromagnetic"}, "run_times": {"this_property": ["Our DFT code, r²SCAN single point with Bader charges (18 atoms, 320 k-points, spin-polarised): 45 s on 16 vCPUs (AMD EPYC)."]}}